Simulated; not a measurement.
{"formula": "MnSeO4·5H2O", "space_group": "P-1", "property": "surface energy and band edges", "of": {"face": "(1 0 0)", "terminations": ["O, with H at 0.98 Å and SeO2H2 at 1.52 Å beneath it as cut", "O, with H at 0.98 Å and SeO2H2 at 1.52 Å beneath it as cut"]}, "method": {"name": "r²SCAN+U+rVV10 (U = 1.7 eV on Mn) on a slab, with HSE06 for the band edges that are marked so", "program": "dft", "known_error": "Magnets with a gap are untested, and on ten faces of other crystals ionisation energies were on average 0.8 eV too low in r²SCAN and 0.4 eV off in HSE06, and up to 1.7 and 1.1 too low. No slab in those tests had a U."}, "notes": ["The slab was started in the crystal's magnetic order, and no other was tried at the face.", "Layers, chains or molecules can stay where the learned potential left them, with forces under the limit, so the outer atoms' moves are unsure.", "The moments are sizes, for each element's outermost atoms, however deep those lie. Each is within a sphere whose radius is about 0.4 of its atom's shortest bond, so a change in that bond at the face changes the value by that alone.", "The cut isn't flat, but goes round some atoms.", "The cut breaks only hydrogen bonds, 15.3 H···O (1.73 to 1.82 Å) per nm², for the two new faces together.", "The slab's two sides end in the same planes, but their atoms may lie differently, so its energy and stress are their means, and any pair of numbers has one for each.", "With a U, the d or f electrons at a face may have several states, and no other was sought.", "The slab is bare and stoichiometric. A learned potential (PET-OMat) chose its cut and starting positions, from which r²SCAN+U+rVV10 relaxed it, with its middle held. A reconstruction may have been missed.", "The remaining notes are on the crystal's structure and ground state.", "In our tests on oxides of divalent Mn or Ni, the gap in r²SCAN with a U was mostly too narrow, by up to 1.8 eV.", "r²SCAN+U+rVV10 can choose the wrong magnetic order, or give one to a crystal that really has none."], "caution": "Some of these results are doubtful; see the notes after them.", "structure": {"cell": {"a": 6.235, "b": 6.333, "c": 10.614, "alpha": 76.39, "beta": 82.23, "gamma": 70.71}, "sites": [["Mn", "1a", 0, 0, 0], ["Mn", "1g", 0, 0.5, 0.5], ["H", "2i", 0.103, 0.3219, 0.0973], ["H", "2i", 0.1304, 0.1481, 0.7102], ["H", "2i", 0.1656, 0.6207, 0.8774], ["H", "2i", 0.2231, 0.8012, 0.5112], ["H", "2i", 0.2526, 0.6203, 0.6442], ["H", "2i", 0.2621, 0.9362, 0.2977], ["H", "2i", 0.2955, 0.1089, 0.3702], ["H", "2i", 0.3592, 0.1518, 0.6301], ["H", "2i", 0.3599, 0.1739, 0.8678], ["H", "2i", 0.447, 0.901, 0.8911], ["Se", "2i", 0.3573, 0.5244, 0.211], ["O", "2i", 0.0275, 0.7285, 0.9088], ["O", "2i", 0.1491, 0.7033, 0.5752], ["O", "2i", 0.174, 0.7841, 0.1757], ["O", "2i", 0.1947, 0.1879, 0.6229], ["O", "2i", 0.2918, 0.4038, 0.3604], ["O", "2i", 0.3146, 0.0354, 0.8986], ["O", "2i", 0.3402, 0.9462, 0.3685], ["O", "2i", 0.3538, 0.367, 0.1092], ["O", "2i", 0.3866, 0.4498, 0.7933]], "relaxed_in": "r²SCAN+U+rVV10 (U = 1.7 eV on Mn)", "starting_structure": "a measured one from the Crystallography Open Database", "slab": {"atoms": 126, "thickness_A": 17.6, "surface_cell": {"a": 6.33, "b": 10.61, "gamma": 76.4}}}, "values": {"mean_surface_energy_J_per_m2": 0.4, "ionisation_energy_eV": [6.63, 6.41], "electron_affinity_eV": [3.85, 3.64], "ionisation_energy_hse06_eV": [7.42, 7.2], "electron_affinity_hse06_eV": [3.36, 3.13], "mean_tensile_surface_stress_averaged_over_directions_N_per_m": 0.2, "outer_atoms_move_out_from_slab_middle_A": [{"O": -0.27}, {"O": -0.48}], "moment_within_spheres_of_topmost_atoms_μB": [{"Mn": 4.22}, {"Mn": 4.23}], "their_moment_within_spheres_in_the_crystal_μB": [{"Mn": 4.25}, {"Mn": 4.25}]}, "ground_state": {"method": "r²SCAN+U+rVV10", "program": "dft", "energy_above_hull_meV_per_atom": 14, "magnetic_order": "ferromagnetic", "kind_of_order_is_decided_in_this_method": false}, "notes_on_the_results": {"notes": ["Relaxing moves H atoms by up to 1.6 Å, so the values are of a face that has rearranged, and may no longer end as it was cut.", "The remaining notes are on the crystal's structure and ground state.", "The magnetic order is undecided, since the lowest states are too close to rank with confidence.", "The gap depends on the order: in r²SCAN+U+rVV10 and on the same k-points, another state, with opposed spins and no net moment, has a gap that is 0.08 eV wider."]}, "run_times": {"this_property": ["The learned potential PET-OMat, first guess at the structure, which DFT may not use (42 atoms): 16 s on 4 vCPUs (AMD EPYC).", "The learned potential PET-OMat, screening and relaxations of candidate slabs, 4 runs: from 4.7 min (at most 96 atoms, 1 face) to 15 min (at most 200 atoms, 8 faces) on 16 vCPUs, summing to 41 min.", "r²SCAN+U+rVV10 relaxation in a fixed cell, 6 runs (6 k-points, spin-polarised, cell with vacuum): from 99 s (126 atoms, 6 steps) to 5.3 min (210 atoms, 7 steps) on 16 vCPUs (Intel Xeon), summing to 18 min.", "r²SCAN+U+rVV10 single point, 12 runs (spin-polarised): from 15 s (42 atoms, 40 k-points) to 7.7 min (210 atoms, 8 k-points, cell with vacuum) on 16 vCPUs, summing to 18 min.", "r²SCAN+U+rVV10 single point with band energies, 4 runs (spin-polarised): from 16 s (42 atoms, 24 k-points, bands at 1 k-point) to 9.7 min (210 atoms, 8 k-points, bands at 17 k-points, cell with vacuum) on 16 vCPUs (Intel Xeon), summing to 17 min.", "HSE06 single point, 4 runs (spin-polarised): from 42 s (42 atoms, 24 k-points) to 3.3 min (84 atoms, 4 k-points, cell with vacuum) on 16 vCPUs (Intel Xeon), summing to 9.3 min.", "Together these used 28 vCPU-hours.", "These runs were for 3 cuts of its faces together."]}}